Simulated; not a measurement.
{"formula": "Ca2Pt4Zn3Ge", "space_group": "P-4m2", "property": "electric field gradients and quadrupole couplings", "method": {"name": "r²SCAN", "program": "dft", "known_error": "These runs use's own PAW data, which differ from the ground state's."}, "notes": ["The gradients are for atoms at rest. Vzz is the tensor's principal value of largest size. A coupling is the size of eQVzz/h, for the isotope's tabulated quadrupole moment Q (Stone, IAEA, INDC(NDS)-0833, 2021). A site's number counts its element's sites in the structure's order.", "Spin–orbit coupling is left out, which can move the gradients at and beside Pt. In our tests it moved some heavy elements' by next to nothing, and Bi's in Bi₂Se₃ by over half."], "caution": "Some of these results are doubtful; see the notes after them.", "structure": {"cell": {"a": 4.216, "c": 10.419}, "sites": [["Ca", "2g", 0, 0.5, 0.2391], ["Pt", "1a", 0, 0, 0], ["Pt", "1b", 0.5, 0.5, 0], ["Pt", "2g", 0, 0.5, 0.6295], ["Zn", "1c", 0.5, 0.5, 0.5], ["Zn", "2g", 0, 0.5, 0.8667], ["Ge", "1d", 0, 0, 0.5]], "relaxed_in": "r²SCAN", "starting_structure": "a calculated one from the Alexandria database"}, "values": {"sites": {"Ca": {"Vzz_1e21_V_per_m2": 0.69, "asymmetry": 0.03, "isotope": "43Ca", "quadrupole_coupling_size_MHz": 0.68, "highest_NQR_line_MHz": 0.146}, "Pt1": {"Vzz_1e21_V_per_m2": 22.7, "asymmetry": 0.0, "Vzz_axis": "along c"}, "Pt2": {"Vzz_1e21_V_per_m2": 23.4, "asymmetry": 0.0, "Vzz_axis": "along c"}, "Pt3": {"Vzz_1e21_V_per_m2": -11.5, "asymmetry": 0.96, "Vzz_axis": "along c (towards a neighbouring Zn)"}, "Zn1": {"Vzz_1e21_V_per_m2": 0.99, "asymmetry": 0.0, "isotope": "67Zn", "quadrupole_coupling_size_MHz": 2.92, "highest_NQR_line_MHz": 0.875}, "Zn2": {"Vzz_1e21_V_per_m2": -5.17, "asymmetry": 0.02, "isotope": "67Zn", "quadrupole_coupling_size_MHz": 15.3, "highest_NQR_line_MHz": 4.58}, "Ge": {"Vzz_1e21_V_per_m2": -1.3, "asymmetry": 0.0, "isotope": "73Ge", "quadrupole_coupling_size_MHz": 6.17, "highest_NQR_line_MHz": 1.03}}}, "ground_state": {"method": "r²SCAN", "program": "dft", "energy_above_hull_meV_per_atom": 50, "magnetic_order": "none"}, "notes_on_the_results": {"notes": ["By Löwdin's projections in the DFT code, Pt1's d orbitals hold 9.27 electrons, and dxy + dx²−y² − (dxz + dyz)/2 − dz² is −0.07, with z along the axis of Vzz; Pt2's d orbitals hold 9.27 electrons, and dxy + dx²−y² − (dxz + dyz)/2 − dz² is −0.07, with z along the axis of Vzz; Pt3's d orbitals hold 9.20 electrons, and dxy + dx²−y² − (dxz + dyz)/2 − dz² is −0.02, with z along the axis of Vzz. These counts move charge from anions to cations, so they compare only between sites with like neighbours, and to about 0.03 electron. A positive imbalance makes Vzz more positive, but uneven p orbitals, which aren't counted, often outweigh it.", "The gradient at Pt1, Pt2 and Pt3 is what is left of large parts that cancel.", "At Ca, Zn1, Zn2 and Ge, a coarser mesh of k-points may change the gradient by up to a quarter, or by 0.04 × 10²¹ V/m² where it is small.", "We haven't compared a gradient at Pt1, Pt2 and Pt3 with measurement, so the known error doesn't cover it.", "Where the asymmetry is near 1, Vzz's sign and axis say little."]}, "run_times": {"this_property": ["r²SCAN single point with electric field gradients (10 atoms, 2,250 k-points): 4.1 min on 4 vCPUs (Intel Xeon).", "r²SCAN single point with electric field gradients on a coarser k-mesh as a check (10 atoms, 968 k-points): 41 s on 4 vCPUs (Intel Xeon).", "r²SCAN single point (10 atoms, 486 k-points): 44 s on 4 vCPUs (AMD EPYC).", "Together these used 22 vCPU-minutes."]}}